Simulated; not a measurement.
{"material": "P6₃/mmc AuSn(0001) on Pm-3m CuAu₃(111)", "family": "joints between two conductors", "design": {"substrate": "CuAu3", "film": "AuSn", "fit": 1}, "method": "One abrupt interface between two stoichiometric slabs in vacuum, at 0 K, with the film strained to the substrate. Indices are on the axes of each space group's standard setting. Each crystal was relaxed beforehand in r²SCAN+rVV10 in VASP. The learned potential PET-MAD ranked its faces and endings, and with D3 chose the arrangement, and but for magnetic metals and some other magnets set the film's thinning and inner displacements and each slab's far face, which DFT holds as they are. r²SCAN+rVV10 in our DFT code (PAW, 480 eV, dipole correction) relaxed up to 6 Å on each side of the interface, and the same atoms of each slab alone, for up to three pairs of endings. The values are those of the pair with the highest work of separation less the cost of its two cuts, which is the potential's less what the bare slabs gain in DFT.", "check_against_measurements": {"summary": "The works were compared with published values for 30 pairs. The 6 pairs of solid elements, whose values rest on estimated surface energies, were 0.27 J/m² off (root mean square), but the 24 of a metal on a carbide, nitride or boride, mostly measured as liquid drops and then raised by 28% (the median by which the solid metals' calculated surface energies exceed their liquids' measured surface tensions), were 1.3 J/m² too high on average, and their differences hardly beat predicting none (1.15 against 1.26 J/m²). The work functions of 41 faces, nearly all of elements, were 0.31 eV off, and 0.11 eV too low on average. Works between other compounds, and the distance, are unchecked. About a fifth of the library was added after this comparison: most of its magnets, ordered alloys and semimetals, every crystal of over 24 atoms, and those with Pr, Nd or a noble gas.", "properties": {"work of separation": {"bar": "missed, with an error in a change of 1.18 J/m², against a bar of 0.45 and 1.44 for predicting no change", "least_change_taken_as_resolved": "1.45 J/m²"}, "contact potential": {"bar": "missed, with an error in a change of 0.41 eV, against a bar of 0.30 and 0.82 for predicting no change", "least_change_taken_as_resolved": "0.45 eV"}}}, "warnings": ["Nothing tests how far the two crystals would react in time, or whether this interface could be grown. Other faces, endings or oxygen contents can give very different values."], "caution": "Some of these results are doubtful; see the notes after them.", "substrate": {"formula": "CuAu3", "space_group": "Pm-3m", "lattice_lengths_A": [3.999, 3.999, 3.999], "face": "(111)", "cells_in_the_ending": 1, "outer_planes_before_relaxing": "CuAu₃, CuAu₃ at 2.3 Å", "on_the_relaxed_bare_face": "each element's outermost atom lies at a depth of 0.0 Å for Au and 0.2 Å for Cu", "bare_work_function_eV": 5.17}, "film": {"formula": "AuSn", "space_group": "P6_3/mmc", "lattice_lengths_A": [4.334, 4.334, 5.586], "face": "(0001)", "cells_in_the_ending": 1, "outer_planes_before_relaxing": "Au, Sn at 1.4 Å, Au at 2.8 Å", "on_the_relaxed_bare_face": "each element's outermost atom lies at a depth of 0.0 Å for Sn and 0.3 Å for Au", "note": "The lattice lengths are the unstrained crystal's, and the bare levels the strained film's.", "bare_work_function_eV": 4.53}, "fit": "7 cells of AuSn(0001) on 4 of CuAu₃(111), with [41-50] along [10-1], in 110.8 Å² and 150 atoms; the film is strained by −1.4% and −1.4% in the plane and +1.6% along its normal", "values": {"work_of_separation_J_per_m2": 1.83, "shortest_distance_across_A": 2.51, "contact_potential_eV": -0.63}, "standard_errors": {}, "definitions": {"work_of_separation_J_per_m2": "The energy to part the interface into two relaxed slabs, with the film still strained.", "shortest_distance_across_A": "The shortest distance between an atom of the substrate and one of the film.", "contact_potential_eV": "The film's work function less the substrate's, on the bare faces that join."}, "search": ["the learned potential PET-MAD, with D3's dispersion, relaxed 32 placings of 2 pairs of endings, and has a work of separation of 1.87 J/m² for this one", "CuAu₃ ends, before relaxing and in one cell of its face, in CuAu₃, CuAu₃ at 2.3 Å", "AuSn ends, before relaxing and in one cell of its face, in Au, Sn at 1.4 Å, Au at 2.8 Å"], "other_endings": ["in the same DFT with AuSn ending in Sn, Au at 1.4 Å, Sn at 2.8 Å, which ranks 0.15 J/m² behind: contact potential −0.75 eV and work of separation 1.69 J/m², with a bare work function of 4.41 eV for AuSn and Sn–Au nearest across (its joined cell's furthest atom, of Sn, moved 0.25 Å)"], "bonding": "shortest distance across 2.51 Å (Au–Cu, the film's atom first); contacts within 1.17 times their covalent radii and 0.7 Å of both atoms' shortest: Au–Cu 5.4 per nm² at 2.51–2.78 Å, Au–Au 14.4 per nm² at 2.68–3.01 Å, Sn–Au 3.6 per nm² at 2.85–3.01 Å", "structure": {"cell_A": [[11.31, 0.0, 0.0], [-5.655, 9.795, 0.0], [0.0, 0.0, 38.4]], "symbols": "Cu Au Au Au Cu Au Au Au Cu Au Au Au Cu Au Au Au Cu Au Au Au Cu Au Au Au Cu Au Au Au Cu Au Au Au Cu Au Au Au Cu Au Au Au Cu Au Au Au Cu Au Au Au Cu Au Au Au Cu Au Au Au Cu Au Au Au Cu Au Au Au Cu Au Au Au Cu Au Au Au Cu Au Au Au Cu Au Au Au Sn Au Sn Au Sn Au Sn Au Sn Au Sn Au Sn Au Sn Au Sn Au Sn Au Sn Au Sn Au Sn Au Sn Au Sn Au Sn Au Sn Au Sn Au Sn Au Sn Au Sn Au Sn Au Sn Au Sn Au Sn Au Sn Au Sn Au Sn Au Sn Au Sn Au Sn Au Sn Au Sn Au Sn Au Sn Au", "substrate_atoms": 80, "positions_from_the_learned_potential_A": [[0.0, 3.27, 7.39], [4.26, 0.8, 7.21], [2.83, 3.29, 7.21], [1.4, 0.81, 7.21], [11.3, 0.0, 9.56], [1.42, 2.45, 9.59], [2.83, 0.01, 9.59], [9.89, 2.45, 9.59], [2.83, 1.63, 11.89], [-1.41, 4.08, 11.89], [-0.0, 1.63, 11.89], [1.41, 4.08, 11.89], [-0.01, 3.24, 14.17], [4.23, 0.86, 14.16], [2.79, 3.27, 14.26], [1.42, 0.81, 14.15], [-5.53, 9.64, 16.38], [1.28, 2.25, 16.56], [0.09, 4.78, 16.42], [9.78, 2.59, 16.54], [-2.83, 8.17, 7.39], [1.43, 5.7, 7.21], [0.01, 8.18, 7.21], [-1.43, 5.71, 7.21], [8.48, 4.9, 9.56], [-1.41, 7.34, 9.59], [-0.0, 4.91, 9.59], [7.06, 7.34, 9.59], [0.0, 6.53, 11.89], [-4.24, 8.98, 11.89], [-2.83, 6.53, 11.89], [-1.41, 8.98, 11.89], [-2.81, 8.13, 14.21], [1.42, 5.76, 14.17], [-0.02, 8.15, 14.21], [-1.42, 5.74, 14.2], [-2.76, 4.92, 16.37], [-1.38, 7.3, 16.74], [-2.75, 9.7, 16.47], [7.15, 7.15, 16.54], [5.66, 3.27, 7.39], [9.92, 0.8, 7.21], [8.49, 3.29, 7.21], [7.05, 0.81, 7.21], [5.65, 0.0, 9.56], [7.08, 2.45, 9.59], [8.48, 0.01, 9.59], [4.23, 2.45, 9.59], [8.48, 1.63, 11.89], [4.24, 4.08, 11.89], [5.66, 1.63, 11.89], [7.07, 4.08, 11.89], [5.63, 3.25, 14.2], [9.9, 0.78, 14.27], [8.48, 3.24, 14.17], [7.1, 0.81, 14.2], [5.6, 0.04, 16.26], [6.99, 2.46, 16.55], [5.46, 4.89, 16.54], [4.18, 2.4, 16.61], [2.83, 8.17, 7.39], [7.09, 5.7, 7.21], [5.66, 8.18, 7.21], [4.23, 5.71, 7.21], [2.82, 4.9, 9.56], [4.25, 7.34, 9.59], [5.65, 4.91, 9.59], [1.41, 7.34, 9.59], [5.66, 6.53, 11.89], [1.41, 8.98, 11.89], [2.83, 6.53, 11.89], [4.24, 8.98, 11.89], [2.81, 8.19, 14.22], [7.05, 5.67, 14.18], [5.7, 8.13, 14.15], [4.24, 5.7, 14.17], [2.78, 4.91, 16.45], [4.29, 7.47, 16.43], [8.5, 0.06, 16.69], [1.45, 7.4, 16.59], [1.19, 1.12, 31.19], [2.8, 2.98, 29.93], [3.61, 0.65, 28.46], [2.8, 2.98, 27.01], [1.18, 1.12, 25.59], [2.8, 2.98, 24.17], [3.62, 0.61, 22.88], [3.77, 2.74, 21.17], [1.46, 1.37, 20.19], [2.59, 3.46, 18.66], [2.8, 9.51, 31.19], [10.07, 1.59, 29.93], [5.23, 9.05, 28.46], [10.07, 1.59, 27.01], [2.8, 9.51, 25.59], [10.07, 1.59, 24.17], [5.2, 9.11, 22.79], [10.2, 1.87, 21.29], [3.0, 9.58, 20.11], [10.59, 0.92, 18.54], [6.04, 6.72, 31.19], [-3.66, 8.58, 29.93], [-2.85, 6.25, 28.46], [-3.66, 8.58, 27.01], [6.03, 6.72, 25.59], [-3.66, 8.58, 24.17], [-3.03, 6.19, 22.69], [-3.74, 8.56, 21.37], [5.87, 6.61, 19.7], [-4.16, 8.85, 18.66], [-1.24, 8.11, 31.19], [6.03, 0.19, 29.93], [1.19, 7.65, 28.46], [6.03, 0.19, 27.01], [-1.24, 8.12, 25.59], [6.03, 0.19, 24.17], [1.15, 7.69, 22.79], [5.94, 0.26, 21.28], [-1.48, 8.12, 19.7], [0.75, 9.37, 18.59], [2.0, 5.32, 31.19], [3.61, 7.18, 29.93], [4.42, 4.85, 28.46], [3.61, 7.18, 27.01], [1.99, 5.32, 25.59], [3.61, 7.18, 24.17], [4.41, 4.86, 22.91], [3.67, 7.24, 21.37], [2.0, 5.09, 20.74], [3.25, 6.36, 18.64], [5.23, 2.52, 31.19], [6.84, 4.38, 29.93], [7.65, 2.05, 28.46], [6.84, 4.38, 27.01], [5.22, 2.52, 25.59], [6.84, 4.38, 24.17], [7.68, 2.07, 22.67], [6.55, 4.25, 21.24], [5.55, 2.28, 19.1], [7.3, 4.5, 18.58], [-2.04, 3.92, 31.19], [-0.43, 5.78, 29.93], [0.38, 3.45, 28.46], [-0.43, 5.78, 27.01], [-2.05, 3.92, 25.59], [-0.43, 5.78, 24.17], [0.44, 3.51, 22.88], [-0.7, 5.89, 21.37], [-1.51, 3.84, 19.29], [0.25, 6.04, 18.8]], "relaxed_positions_A": [[0.0, 3.27, 7.39], [4.26, 0.8, 7.21], [2.83, 3.29, 7.21], [1.4, 0.81, 7.21], [11.3, 0.0, 9.56], [1.42, 2.45, 9.59], [2.83, 0.01, 9.59], [9.89, 2.45, 9.59], [2.83, 1.63, 11.89], [-1.41, 4.08, 11.89], [0.0, 1.63, 11.89], [1.41, 4.08, 11.89], [-0.03, 3.23, 14.15], [4.22, 0.88, 14.15], [2.76, 3.3, 14.26], [1.42, 0.82, 14.14], [-5.52, 9.62, 16.36], [1.23, 2.25, 16.55], [0.07, 4.79, 16.35], [9.72, 2.63, 16.57], [-2.83, 8.17, 7.39], [1.43, 5.7, 7.21], [0.01, 8.18, 7.21], [-1.43, 5.71, 7.21], [8.48, 4.9, 9.56], [-1.41, 7.34, 9.59], [-0.0, 4.91, 9.59], [7.06, 7.34, 9.59], [0.0, 6.53, 11.89], [-4.24, 8.98, 11.89], [-2.83, 6.53, 11.89], [-1.41, 8.98, 11.89], [-2.81, 8.13, 14.2], [1.41, 5.8, 14.16], [-0.04, 8.17, 14.21], [-1.42, 5.76, 14.19], [-2.76, 4.97, 16.35], [-1.38, 7.32, 16.76], [-2.77, 9.7, 16.44], [7.14, 7.17, 16.53], [5.66, 3.27, 7.39], [9.92, 0.8, 7.21], [8.49, 3.29, 7.21], [7.05, 0.81, 7.21], [5.65, 0.0, 9.56], [7.08, 2.45, 9.59], [8.48, 0.01, 9.59], [4.23, 2.45, 9.59], [8.48, 1.63, 11.89], [4.24, 4.08, 11.89], [5.66, 1.63, 11.89], [7.07, 4.08, 11.89], [5.61, 3.27, 14.18], [9.9, 0.8, 14.28], [8.47, 3.24, 14.16], [7.1, 0.81, 14.2], [5.56, 0.07, 16.24], [6.94, 2.48, 16.5], [5.42, 4.91, 16.5], [4.14, 2.42, 16.61], [2.83, 8.17, 7.39], [7.09, 5.7, 7.21], [5.66, 8.18, 7.21], [4.23, 5.71, 7.21], [2.82, 4.9, 9.56], [4.25, 7.34, 9.59], [5.65, 4.91, 9.59], [1.41, 7.34, 9.59], [5.66, 6.53, 11.89], [1.41, 8.98, 11.89], [2.83, 6.53, 11.89], [4.24, 8.98, 11.89], [2.8, 8.2, 14.21], [7.04, 5.67, 14.18], [5.69, 8.13, 14.14], [4.22, 5.73, 14.15], [2.76, 4.96, 16.42], [4.26, 7.49, 16.41], [8.51, 0.09, 16.69], [1.44, 7.43, 16.62], [1.2, 1.1, 31.17], [2.81, 2.97, 29.9], [3.62, 0.64, 28.43], [2.81, 2.97, 26.99], [1.2, 1.1, 25.56], [2.81, 2.97, 24.15], [3.62, 0.62, 22.79], [3.77, 2.78, 21.1], [1.49, 1.38, 20.19], [2.54, 3.47, 18.61], [2.82, 9.5, 31.17], [10.09, 1.57, 29.9], [5.24, 9.03, 28.43], [10.08, 1.57, 26.99], [2.81, 9.5, 25.56], [10.08, 1.57, 24.15], [5.19, 9.09, 22.75], [10.19, 1.82, 21.26], [3.07, 9.53, 20.01], [10.66, 0.97, 18.51], [6.05, 6.7, 31.17], [-3.65, 8.57, 29.9], [-2.84, 6.24, 28.43], [-3.65, 8.57, 26.99], [6.04, 6.7, 25.56], [-3.65, 8.57, 24.15], [-3.04, 6.18, 22.64], [-3.71, 8.57, 21.35], [5.92, 6.65, 19.76], [-4.13, 8.85, 18.65], [-1.22, 8.1, 31.17], [6.05, 0.17, 29.9], [1.2, 7.64, 28.43], [6.04, 0.17, 26.99], [-1.23, 8.1, 25.56], [6.04, 0.17, 24.15], [1.13, 7.67, 22.72], [5.98, 0.19, 21.24], [-1.43, 8.14, 19.66], [0.78, 9.43, 18.55], [2.01, 5.3, 31.17], [3.62, 7.17, 29.9], [4.43, 4.84, 28.43], [3.62, 7.17, 26.99], [2.0, 5.3, 25.56], [3.62, 7.17, 24.15], [4.43, 4.83, 22.85], [3.66, 7.21, 21.34], [1.98, 5.09, 20.7], [3.29, 6.36, 18.64], [5.24, 2.5, 31.17], [6.85, 4.37, 29.9], [7.66, 2.04, 28.43], [6.85, 4.37, 26.99], [5.23, 2.5, 25.56], [6.85, 4.37, 24.15], [7.68, 2.03, 22.59], [6.66, 4.27, 21.22], [5.56, 2.29, 19.07], [7.22, 4.52, 18.52], [-2.03, 3.9, 31.17], [-0.42, 5.77, 29.9], [0.39, 3.44, 28.43], [-0.42, 5.77, 26.99], [-2.04, 3.9, 25.56], [-0.42, 5.77, 24.15], [0.44, 3.48, 22.82], [-0.71, 5.88, 21.34], [-1.6, 3.82, 19.33], [0.19, 5.98, 18.75]], "largest_force_eV_per_A": 0.025}, "notes_on_the_results": {"warnings": ["Alone, the slab of AuSn has rearranged, moving an atom of Sn by 3.0 Å. Its bare levels are that slab's, and the work is measured against it."]}, "run_times": ["structure search with the learned potential PET-MAD and D3 (150 atoms): 206 s on 16 vCPUs (AMD EPYC).", "r²SCAN+rVV10 relaxation of a slab in our DFT code, 5 runs (70 to 150 atoms): 53 to 584 s each on 16 vCPUs (AMD EPYC, Intel Xeon).", "r²SCAN+rVV10 single point of a slab in our DFT code, 2 runs (150 atoms): 244 to 365 s each on 60 vCPUs (AMD EPYC).", "r²SCAN+rVV10 single point of a slab in our DFT code, 3 runs (70 to 80 atoms): 68 to 373 s each on 16 vCPUs (AMD EPYC, Intel Xeon)."]}